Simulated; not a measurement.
{"formula": "Tl2Cu2NpS4", "space_group": "C2/m", "property": "orbital make-up of the electronic states", "method": {"name": "r²SCAN, with Löwdin's projections of the states", "program": "our DFT code", "known_error": "In our tests on 61 crystals, our DFT code and VASP agreed within 0.05 eV on a centre and 1 point on a share nine times in ten, but another choice of orbitals often changes a share by 10 to 60% of itself, and typically moves a centre by 0.1 eV, or by 0.3 for an early metal's d and 0.7 for a metal's p."}, "notes": ["Our DFT code projects the states on free atoms' orbitals, made orthogonal by Löwdin's method, and our own script averages over energy, so counts and shares are approximate.", "A shell's centre is the mean energy of the middle 80% of its filled states, over all its element's atoms, and its marks are the means around their 10% and 90% points. Its count includes its share of the bonds, so a formally empty shell has one too.", "Energies are from the valence-band top, and states are counted down to −12 eV, or −17 for Tl 6s, Tl 6p, Np 6d and S 3p. A shell may have gaps between its marks, so its centre is a mean and needn't be a level. Weight in a distant band can pull a mark far out, and the centre too.", "In reality the 5f states of Np are much changed by spin–orbit coupling and by correlation, which are left out, so their figures are only a rough guide.", "The shares of the highest filled and the lowest empty state are means over any states that are degenerate with them. Those within 0.3 eV can differ, since a flatter band nearby can outweigh that state.", "The rest of the states lies in shells that aren't named, such as most elements' outer s, or in no orbital, as between the atoms. Most metals' empty p shells aren't projected on, so their neighbours' counts and shares take in part of that weight.", "The d shell of Np is wide enough to take in part of the neighbours' states, so its weight in the filled states can be too high.", "These states are calculated without spin–orbit coupling, which would split Tl 6p.", "The remaining notes are on the crystal's structure and ground state.", "A partly filled 5f shell has several states in r²SCAN, and a calculation can end in one that is up to 0.1 eV per atom above the lowest, with another gap and another ranking of the magnetic orders.", "The ground state's moments on neptunium are the spins alone, without the orbital moments that spin–orbit coupling brings. The real moments on neptunium, and their order, may be quite different, or they may vanish.", "r²SCAN puts the filled 5f levels of neptunium too high and the empty ones too low, so the real gap may be much wider than r²SCAN's.", "r²SCAN can choose the wrong magnetic order, or give one to a crystal that really has none."], "caution": "The crystal's structure or ground state is in some doubt; see the notes after the results.", "values": {"filled_shells": {"Tl 6s": {"electrons_per_atom": 1.9, "centre_eV": -5.12, "lower_mark_eV": -6.7, "upper_mark_eV": -2.3}, "Tl 6p": {"electrons_per_atom": 0.9, "centre_eV": null, "lower_mark_eV": null, "upper_mark_eV": -1.3}, "Cu 3d": {"electrons_per_atom": 9.7, "centre_eV": -2.29, "lower_mark_eV": -4.0, "upper_mark_eV": -1.0}, "Np 6d": {"electrons_per_atom": 2.4, "centre_eV": null, "lower_mark_eV": null, "upper_mark_eV": -1.5}, "Np 5f": {"electrons_per_atom": 4.0, "centre_eV": -1.16, "lower_mark_eV": -2.7, "upper_mark_eV": -0.6}, "S 3p": {"electrons_per_atom": 4.6, "centre_eV": -3.32, "lower_mark_eV": -5.4, "upper_mark_eV": -1.0}}, "shares_within_0.3_eV_of_the_valence_band_top_percent": {"S 3p": 43, "Cu 3d": 42, "Np 5f": 9, "Np 6d": 2, "Tl 6p": 1, "the rest": 2}, "shares_within_0.3_eV_of_the_conduction_band_bottom_percent": {"Np 5f": 77, "S 3p": 8, "Tl 6p": 5, "Cu 3d": 3, "Np 6d": 3, "the rest": 3}, "shares_of_the_highest_filled_state_percent": {"S 3p": 47, "Cu 3d": 36, "Np 5f": 15, "the rest": 1}, "shares_of_the_lowest_empty_state_percent": {"Np 5f": 80, "Tl 6p": 13, "S 3p": 2, "Cu 3d": 1, "the rest": 3}, "other_spins_edge_below_the_valence_band_top_eV": 0.17, "other_spins_edge_above_the_conduction_band_bottom_eV": 0.77, "top_and_bottom_have_opposite_spins": false}, "structure": {"cell": {"a": 14.276, "b": 3.944, "c": 7.688, "beta": 109.43}, "sites": [["Tl", "4i", 0.1401, 0, 0.5725], ["Cu", "4i", 0.3176, 0, 0.0128], ["Np", "2a", 0, 0, 0], ["S", "4i", 0.1988, 0, 0.1675], ["S", "4i", 0.476, 0, 0.2264]], "relaxed_in": "r²SCAN", "starting_structure": "a calculated one from the Alexandria database"}, "ground_state": {"method": "r²SCAN", "program": "our DFT code", "energy_above_hull_meV_per_atom": 0, "magnetic_order": "ferromagnetic", "kind_of_order_is_decided_in_this_method": false}, "notes_on_the_results": {"notes": ["Part of Tl 6p lies far down, among the s bands, which pull its lower mark down to −13.1 eV, and can pull its centre too, which comes out at −5.02 eV, so neither is given as a value.", "Part of Np 6d lies far down, among the s bands, which pull its lower mark down to −13.2 eV, and can pull its centre too, which comes out at −5.02 eV, so neither is given as a value.", "The remaining notes are on the crystal's structure and ground state.", "The magnetic order is undecided, since the lowest states are too close to rank with confidence.", "The gap depends on the order: in r²SCAN and on the same k-points, another state, with opposed spins and no net moment, has a gap that is 0.05 eV wider."]}, "run_times": {"this_property": ["Our DFT code, r²SCAN single point with density of states (9 atoms, 256 k-points, 1,800-point k-mesh for the density of states, spin-polarised): 2.2 min on 16 vCPUs (Intel Xeon)."]}}